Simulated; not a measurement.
{"formula": "CoPt3", "space_group": "Cmmm", "property": "magnetocrystalline anisotropy and orbital moments", "method": {"name": "r²SCAN with spin–orbit coupling, in the projected form, by second variation, summed by tetrahedra", "program": "dft", "known_error": "On 20 ferromagnetic metals in our tests, given their measured structures and orders, it had the measured easy direction for 16 and the anisotropy constant within a factor of two for 10, but another order can reverse its sign. r²SCAN has no unique form for spins that can tilt. On 60 random magnets with small cells, in the DFT code but with smearing, older PAW data and coarser k-meshes, the spin–orbit part in its multicollinear form, which we trust less, differed from the projected form's by a median of 21%, and had the other sign for 6. In the projected form, second variation came within 10% of self-consistent runs for 56 of the 58 of those that had both."}, "notes": ["The anisotropy field is 2K/M, the magnetic hardness is √(K/μ₀M²), and the bound on the energy product is for a coercivity as large as that field.", "With so heavy an element, second variation can be a third off a self-consistent result.", "The anisotropy is for 0 K, and includes the dipolar energy. We haven't tested the orbital moments against measurements.", "An element's sites are numbered as they come in the structure.", "The remaining notes are on the crystal's structure and ground state.", "r²SCAN puts the magnetic metals Cr, Fe and Co too low in energy beside many of their compounds, so one that has been made can seem unstable, most of all where that element is among its competing phases.", "r²SCAN can give a metal moments that are too large, or that the real one lacks, and can choose the wrong order."], "values": {"anisotropy_constant_MJ_per_m3": 1.65, "anisotropy_energy_meV_per_magnetic_atom": 0.6, "easy_axis": "c", "hard_axis": "b", "direction_is_clear_of_the_k_point_error": true, "anisotropy_field_T": 6.8, "magnetic_hardness_parameter": 2.36, "bound_on_the_energy_product_kJ_per_m3": 74, "spin_magnetisation_T": 0.61, "orbital_moments_μB": {"spins along c": {"Co": 0.061, "Pt1": 0.056, "Pt2": 0.074}, "spins along a": {"Co": 0.063, "Pt1": 0.036, "Pt2": 0.067}}}, "measured": ["Measured on CoPt3 (phase not stated): magnetic anisotropy constant 0.38 MJ/m³ (uniaxial perpendicular Ku, polycrystalline MBE film grown on silica at 300 C).", "Measured on Co0.25Pt0.75 (alloy, disordered fcc, Fm-3m): magnetic anisotropy constant 0.25 MJ/m³ (perpendicular anisotropy energy, (111)-textured 200 Å-class film grown at 200 °C on Pt underlayer).", "Measured on CoPt3 (Pm-3m): saturation magnetisation 0.377 T."], "structure": {"cell": {"a": 5.487, "b": 7.686, "c": 2.76}, "sites": [["Co", "2a", 0, 0, 0], ["Pt", "2b", 0.5, 0, 0], ["Pt", "4f", 0.25, 0.25, 0.5]], "relaxed_in": "r²SCAN", "starting_structure": "a calculated one from the Alexandria database"}, "ground_state": {"method": "r²SCAN", "program": "dft", "energy_above_hull_meV_per_atom": 25, "magnetic_order": "ferromagnetic"}, "notes_on_the_results": {"notes": ["Spin–orbit coupling is added to the collinear state by second variation. In r²SCAN the spin moments within atomic spheres are Co 2.28, Pt1 0.26, Pt2 0.33 μB. The magnetic atoms are taken to be those of Co.", "The easiest direction is c. Spins along a cost 0.60 meV per magnetic atom more, and along b, the hardest, 1.39. The barrier between the first two is K = 1.65 MJ/m³, to within about 0.34 from the k-points and how they are summed.", "In meV per magnetic atom, the energy along a less that along c is made of +0.54 from spin–orbit coupling in second variation with smearing, +0.03 from removing the smearing and +0.02 from the dipolar fields between the atoms (without a sample's shape). Half the change in each element's spin–orbit energy is Co +0.08, Pt +0.37. That splits what two elements cause together equally between them, and would add up to the first part if second order were exact.", "Orbital moments are means over a site's atoms, projected on orthogonalised (Löwdin) atomic orbitals, in second variation, and positive where parallel to the atom's spin.", "The dipolar part is summed over the spin density of the run without spin–orbit coupling. It leaves out each atom's field on itself, taking an atom to be all the points that lie nearest to it.", "In its projected form, r²SCAN sees the spin density only along the direction that is being tested, so a tilt of the spins away from that direction has no exchange field.", "The finest k-mesh has 18,522 points. The directions' energies are summed on it by tetrahedra, which have no smearing but converge more slowly with the k-mesh. The density, the spin and orbital moments and the elements' shares have a Gaussian smearing of 0.1 eV. The PAW data and the cutoff, of 627 eV, are the defaults of the DFT code.", "The remaining notes are on the crystal's structure and ground state.", "The crystal lies 25 meV per atom above another structure of this formula, a measured one (COD 1524398) in space group Pm-3m."]}, "run_times": {"this_property": ["r²SCAN single point (4 atoms, 686 k-points, spin-polarised): 35 s on 4 vCPUs (Intel Xeon).", "NumPy and SciPy, dipolar sum over the spin density: 3 s on 4 vCPUs (Intel Xeon).", "r²SCAN single point with force-theorem magnetic anisotropy, continued from the converged state, 2 runs (4 atoms, 686 k-points, spin-polarised): 4.6 min (5,488-point k-mesh for the non-self-consistent bands) and 9.4 min (18,522-point k-mesh for the non-self-consistent bands) on 4 vCPUs (Intel Xeon).", "Together these used 59 vCPU-minutes."]}}